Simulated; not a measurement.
{"material": "amorphous Al₅₁Sr₂₉Si₂₀ oxide", "family": "silicate, aluminate and oxynitride glasses", "design": {"Al": 51, "Mg": 0, "Sr": 29, "La": 0, "Y": 0, "Sc": 0, "Ta": 0, "Ti": 0, "nitrogen": 0}, "nominal_atomic_percent": {"Al": 20.77, "Sr": 11.81, "Si": 8.15, "O": 59.27}, "method": "A learned potential (a NEP fitted to r²SCAN) cooled 15 melts of about 399 atoms from 3400 K at 7 K/ps in LAMMPS. Its dynamics became unstable in 1 more. Anions were kept from pairing in the melts, and any percentage of N in the name is of the anions. The densities and neighbours are the potential's, at 300 K, over the 15 that stayed amorphous. The mean coordination counts the anions around a cation, which lie within 2.4 Å of Al, 2.1 Å of Si and 3.3 Å of Sr. The neighbours are counted in the same way. The rest are means over small cells, which the potential quenched faster. r²SCAN in the DFT code relaxed the atoms without spin, in a cell whose volume the potential had set, and HSE06 was run on the result. A gap lies between a cell's highest filled and lowest empty levels at Γ, so tail and defect states count. The formation energy is from the elements' crystals and O₂ and N₂ molecules, with no correction. The quench is many orders of magnitude faster than any real melt's, and the glass has no hydrogen or pores, so a deposited film may be denser or lighter. This composition may crystallise or unmix when it is really melted.", "check_against_measurements": {"summary": "This method's density was compared with 56 measurements on bulk silicate, aluminate and oxynitride glasses, of which 23 were new after the potential's last refit. It was 4% low on average and 11% low at worst, in the only glass with Ta, and a change between two glasses was off by 3.7% (root mean square). Only one glass had Ti, and every one with nitrogen also had Mg, Sr, Sc, Y or La. The number density is the same quantity over the known mean mass, so it has the same errors. No deposited film was compared, and nor was any gap, formation energy or coordination number.", "properties": {"density": {"bar": "met", "least_change_taken_as_resolved": "8%"}, "number density": {"bar": "met", "least_change_taken_as_resolved": "8%"}}}, "density_g_per_cm3": {"mean": 3.275, "standard_error": 0.01}, "atoms_per_nm3": {"mean": 71.152, "standard_error": 0.213}, "mean_coordination": {"mean": 4.963, "standard_error": 0.016}, "formation_energy_ev_per_atom": {"mean": -3.174, "standard_error": 0.005}, "r2scan_gap_ev": {"mean": 3.931, "standard_error": 0.115}, "hse06_gap_ev": {"mean": 4.97, "standard_error": 0.124}, "each_glass_density_g_per_cm3": [3.277, 3.328, 3.331, 3.283, 3.29, 3.278, 3.254, 3.293, 3.283, 3.263, 3.22, 3.295, 3.189, 3.299, 3.239], "neighbours": {"Al": {"O": {"number": 4.093, "distance_angstrom": 1.78}}, "Si": {"O": {"number": 4.002, "distance_angstrom": 1.637}}, "Sr": {"O": {"number": 7.158, "distance_angstrom": 2.702}}}, "small_cells": {"asked": 6, "relaxed": 6, "with_hse06": 6, "whose_relaxation_ended_early": 0, "with_crystalline_order": 0}, "run_times": ["a learned potential's quench at 7 K/ps in LAMMPS, 4 melts to a run, 4 runs (398 to 403 atoms): 4,617 to 4,876 s each on 4 vCPUs (Intel Xeon).", "a learned potential's quench of 6 small cells in LAMMPS (79 atoms): 135 s on 4 vCPUs (Intel Xeon).", "r²SCAN relaxation, 6 runs (76 to 79 atoms): 25 to 61 s each on 16 vCPUs (AMD EPYC, Intel Xeon).", "r²SCAN single point, 6 runs (76 to 79 atoms): 5 to 16 s each on 16 vCPUs (AMD EPYC, Intel Xeon).", "HSE06 single point, 6 runs (76 to 79 atoms): 14 to 71 s each on 16 vCPUs (AMD EPYC, Intel Xeon)."]}